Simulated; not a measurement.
{"formula": "NiPd2Te2", "space_group": "Ibam", "property": "optical response and colour of a metal", "method": {"name": "r²SCAN", "program": "dft", "known_error": "In our tests on 21 metals, its reflectance near 633 nm missed the measured one by 4 percentage points in the median, but by 19 to 28 in copper, TiN and AuAl₂, and in an earlier test by 38 in VN."}, "notes": ["The spectrum is that of independent particles, without local fields or spin–orbit coupling. The free electrons' damping isn't calculated, but taken as 0.1 eV. The transitions between bands are smeared by 0.1 eV, and their lifetimes, which would smooth peaks and dips, are left out.", "A reflectance is a flat surface's at normal incidence, and the colour is that of its mirror reflection in daylight. They and ε are means over polarisations. The film is free-standing and has that mean ε, and the sunlight is AM1.5G. The sphere is far smaller than the wavelength, and a value for a range is a mean over photon energy.", "The lowest plasmon is taken as the first energy at which ε₁ rises through zero with an ε₂ under 2, or under 5 if that zero is sharp. The strongest peak of energy loss can lie far higher. Over 8 eV ε₁ often grazes zero, so the plasmon can be many eV wide, and another zero could have counted. Its energy hasn't been tested against measurement."], "structure": {"cell": {"a": 6.36, "b": 11.462, "c": 5.123}, "sites": [["Ni", "4a", 0, 0, 0.25], ["Pd", "8j", 0.132, 0.3953, 0], ["Te", "8j", 0.2213, 0.1441, 0]], "relaxed_in": "r²SCAN", "starting_structure": "a calculated one from the Materials Project"}, "values": {"unscreened_plasma_energy_of_free_electrons_eV": 3.62, "least_unscreened_plasma_energy_over_polarisations_eV": 3.46, "polarisation_of_plasmon_and_onset": "along b", "lowest_plasmon_eV": 16.25, "interband_onset_eV": null, "reflectance_percent": {"450 nm": 51, "550 nm": 58, "633 nm": 60, "650 nm": 61}, "permittivity_at_633_nm": {"ε1": -4.7, "ε2": 18}, "interband_ε2": {"0.5 eV": 81, "0.75 eV": 45, "1 eV": 40, "1.25 eV": 28, "1.5 eV": 22, "2 eV": 18, "3 eV": 8.7, "5 eV": 6.7}, "plasmonic_quality_−ε1/ε2_at_633_nm": 0.26, "colour_CIELAB": {"L*": 81, "a*": 1, "b*": 7, "C*": 7}, "sunlight_absorbed_by_an_opaque_piece_percent": 39, "daylight_through_a_10_nm_film_percent": 28, "width_of_hyperbolic_range_eV": 0.0, "absorption_of_a_small_sphere_in_water_um2_per_um3": {"400 to 700 nm": 22, "700 to 1350 nm": 5.1}, "mean_interband_ε2_from_800_to_2500_nm": 40}, "ground_state": {"method": "r²SCAN", "program": "dft", "energy_above_hull_meV_per_atom": 21, "magnetic_order": "none"}, "notes_on_the_results": {"notes": ["The DFT code found the electrons' ground state again for the spectrum, with its own PAW datasets, at the structure that an earlier build had relaxed. The spectrum's ε₁ includes, at each photon energy, the part from the empty bands above those that are summed, and from the atoms' cores where their datasets allow that.", "The free electrons' plasma energy is 3.62 eV (3.5 along a, 3.9 along b and 3.5 along c). The plasmon is given for light polarised along b, where the crystal conducts best. That polarisation's ε₁ first rises through zero at 3.56 eV, but with an ε₂ of 7.3 that is too damped to count as a plasmon. The lowest zero that is sharp, or has little loss, is the plasmon at 16.25 eV.", "For light polarised along b, the ε₂ of the transitions between bands is already over 1 at 0.3 eV, the lowest energy that is looked at, so no onset is given. A clear window, in which it stays under 1 just above the plasmon, is looked for only where the plasmon lies under 5 eV.", "At 633 nm, by axis, ε is 0.21 + 22i along a, −11 + 11i along b and −3.5 + 22i along c. Depending on the polarisation, it reflects 55% along a, 68% along b and 58% along c, a contrast of 14 points by the unrounded values.", "The absorption of a small sphere of it in water has no strong, clear peak between 0.5 and 5 eV, but rises to 60 μm² per μm³ by 5 eV. The sphere's plasmon needs ε₁ near −3.5 and a small ε₂.", "From 4.61 eV to 5.82 eV, ε₁ is negative for one polarisation and positive for another, and that is the widest of several such stretches. But to count as hyperbolic it has to be larger in size than ε₂ in both, and no such range is 0.05 eV wide. Within that stretch it comes nearest at 5.36 eV, where ε is 1.0 + 6.5i along a, 0.80 + 6.3i along b and −0.86 + 6.4i along c."]}, "run_times": {"this_property": ["r²SCAN single point with independent-particle optics (10 atoms, 320 k-points, 87 empty bands, k·p interpolation between 160 of the k-points): 85 s on 16 vCPUs (Intel Xeon)."]}}